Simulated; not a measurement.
{"formula": "CrNbO4", "space_group": "I-4m2", "property": "effective masses", "method": {"name": "r²SCAN+U without spin–orbit coupling or phonons, as the bare bands' conductivity masses, averaged over each edge's carriers at 300 K", "program": "The DFT code and BoltzTraP2 26.3.1", "known_error": "We have no test on magnets, whose masses depend strongly on the functional and the U."}, "notes": ["A carrier's mass is the harmonic mean over directions.", "The distance to the next band is the least at one k-point, among the states within 0.1 eV of the edge.", "A density-of-states mass is that of one band with both spins which would hold as many carriers.", "The moments are held in their order, which a real crystal may have lost at 300 K. Another order, even of nearly the same energy, can halve or double a heavy mass.", "These masses can depend strongly on the U, and with the same U two codes differed by a quarter in one of our tests. Real carriers in such a crystal may hop as small polarons, which are left out.", "Coordinates of k are in the reciprocal axes of the conventional cell.", "The remaining notes are on the crystal's structure and ground state.", "In our tests on oxides, the gap in r²SCAN with a U missed measured ones by 0.5 eV on average, and was about as often too wide as too narrow.", "r²SCAN+U can choose the wrong magnetic order, or give one to a crystal that really has none."], "caution": "Some of these results are doubtful; see the notes after them.", "values": {"electron_mass_mₑ": 0.57, "electron_masses_by_direction_mₑ": {"in the ab plane": 0.38, "along c": 20}, "electron_density_of_states_mass_mₑ": 1.0, "effective_density_of_conduction_states_at_300_K_per_cm3": 2.6e+19, "conduction_bottom_at": "zone-boundary point k = (0, 0, 1)", "distance_to_the_next_conduction_band_of_its_spin_eV": 1.35, "distance_to_the_conduction_bottom_of_the_other_spin_eV": 0.02, "hole_mass_mₑ": 2.4, "hole_masses_by_direction_mₑ": {"in the ab plane": 2.0, "along c": 3.7}, "hole_density_of_states_mass_mₑ": 2.2, "effective_density_of_valence_states_at_300_K_per_cm3": 8.4e+19, "valence_top_at": "zone-boundary point k = (0.5, 0.5, 0.5)", "distance_to_the_next_valence_band_of_its_spin_eV": 0.39, "distance_to_the_valence_top_of_the_other_spin_eV": 1.51}, "structure": {"cell": {"a": 3.901, "c": 9.465}, "sites": [["Cr", "2a", 0, 0, 0], ["Nb", "2c", 0, 0.5, 0.25], ["O", "4e", 0, 0, 0.2115], ["O", "4f", 0, 0.5, 0.0417]], "relaxed_in": "r²SCAN+U (U = 1 eV on Cr)", "starting_structure": "a calculated one from the Materials Project"}, "ground_state": {"method": "r²SCAN+U", "program": "dft", "energy_above_hull_meV_per_atom": 66, "magnetic_order": "ferromagnetic"}, "notes_on_the_results": {"notes": ["HSE06 puts the conduction bottom at Γ, so the electrons' masses may differ from these.", "The gap of these bands, 0.79 eV, is well under HSE06's, 1.98, but HSE06 can overstate the gaps of such compounds, so either may be the nearer.", "The remaining notes are on the crystal's structure and ground state.", "The crystal lies 66 meV per atom above another structure of this formula, one from Alexandria in space group C2/m."]}, "run_times": {"this_property": ["r²SCAN+U single point with band energies, 4 runs (6 atoms, 512 k-points, spin-polarised): from 9 s (bands at 89 k-points) to 12 s (bands at 186 k-points) on 4 vCPUs (AMD EPYC), summing to 43 s.", "r²SCAN+U single point with band energies, 2 runs (6 atoms, 512 k-points, bands at 320 k-points, spin-polarised): 17 to 20 s each on 16 vCPUs (Intel Xeon).", "BoltzTraP2, band interpolation and Boltzmann transport (6 atoms, 4 bands, 548 irreducible k-points): 37 s on 4 vCPUs (AMD EPYC).", "Together these used 15 vCPU-minutes."]}}